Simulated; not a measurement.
{"formula": "Rb2LiNp2Se6", "space_group": "C2/m", "property": "effective masses", "method": {"name": "r²SCAN+rVV10 without spin–orbit coupling or phonons, as the bare bands' conductivity masses, averaged over each edge's carriers at 300 K", "program": "The DFT code and BoltzTraP2 26.3.1"}, "notes": ["A carrier's mass is the harmonic mean over directions.", "The distance to the next band is the least at one k-point, among the states within 0.1 eV of the edge.", "The masses are averaged over magnetic domains.", "The moments are held in their order, which a real crystal may have lost at 300 K. Another order, even of nearly the same energy, can halve or double a heavy mass.", "Values are capped at 50 mₑ. A heavier mass is only rough, and the interpolation's noise can make it far too light.", "In reality an actinide's 5f bands are much changed by spin–orbit coupling and by correlation, which are left out, so the figures for any edge that is made of them are only a rough guide.", "The remaining notes are on the crystal's structure and ground state.", "A partly filled 5f shell has several states in r²SCAN, and a calculation can end in one that is up to 0.1 eV per atom above the lowest, with another gap and another ranking of the magnetic orders.", "The ground state's moments on neptunium are the spins alone, without the orbital moments that spin–orbit coupling brings. The real moments on neptunium, and their order, may be quite different, or they may vanish.", "r²SCAN puts the filled 5f levels of neptunium too high and the empty ones too low, so the real gap may be much wider than r²SCAN's.", "r²SCAN+rVV10 can choose the wrong magnetic order, or give one to a crystal that really has none."], "caution": "Some of these results are doubtful; see the notes after them.", "values": {"electron_mass_mₑ": 3.5, "electron_masses_by_direction_mₑ": {"along b": 1.9, "along a": 3.1, "normal to the ab plane": "over 50"}, "electron_density_of_states_mass_mₑ": 5.9, "effective_density_of_conduction_states_at_300_K_per_cm3": 3.6e+20, "distance_to_the_next_conduction_band_of_its_spin_eV": 0.08, "hole_mass_mₑ": 4.3, "hole_masses_by_direction_mₑ": {"along b": 2.1, "along a": 5.1, "normal to the ab plane": "over 50"}, "hole_density_of_states_mass_mₑ": 5.5, "effective_density_of_valence_states_at_300_K_per_cm3": 3.2e+20, "distance_to_the_next_valence_band_of_its_spin_eV": 0.13}, "structure": {"cell": {"a": 7.12, "b": 12.441, "c": 8.251, "beta": 105.74}, "sites": [["Rb", "4g", 0, 0.1598, 0], ["Li", "2c", 0, 0, 0.5], ["Np", "4h", 0, 0.3345, 0.5], ["Se", "4i", 0.2871, 0, 0.3084], ["Se", "8j", 0.2325, 0.1725, 0.6889]], "relaxed_in": "r²SCAN+rVV10", "starting_structure": "a calculated one from the Alexandria database"}, "ground_state": {"method": "r²SCAN+rVV10", "program": "dft", "energy_above_hull_meV_per_atom": 95, "magnetic_order": "antiferromagnetic"}, "notes_on_the_results": {"notes": ["Electrons: 1.94 mₑ along b, 3.06 along a and 290 normal to the ab plane, with a harmonic mean of 3.55. Their density-of-states mass, with all bands and valleys, is 5.93 mₑ. At the edge's own wavevector, the next band of its spin lies 0.32 eV higher. Among the states within 0.1 eV of the edge, that vertical distance falls to about 0.08 eV.", "Holes: 2.07 mₑ along b, 5.09 along a and 69 normal to the ab plane, with a harmonic mean of 4.32. Their density-of-states mass, with all bands and valleys, is 5.48 mₑ. At the edge's own wavevector, the next band of its spin lies 0.30 eV lower. Among the states within 0.1 eV of the edge, that vertical distance falls to about 0.13 eV.", "The magnetic cell is twice as large as the crystal's primitive cell. That folds the bands, so the next band can be the same one, brought from another wavevector.", "The remaining notes are on the crystal's structure and ground state.", "In its magnetic order, a distortion strains the crystal by up to 1.5% and shifts atoms by up to 0.04 Å, which is averaged out in the structure that is given.", "The ground state's band edges weren't searched for again with spin–orbit coupling, so its gap with that may be too wide."], "on_the_method": {"known_error": "We have no test on magnets or on bands as narrow as its electrons' and holes', whose masses depend strongly on the functional, and whose real carriers often hop as small polarons."}}, "run_times": {"this_property": ["r²SCAN+rVV10 single point with band energies, 5 runs (22 atoms, 120 k-points, spin-polarised): from 9.1 min (bands at 46 k-points) to 32 min (bands at 320 k-points) on 32 vCPUs, summing to 94 min.", "BoltzTraP2, band interpolation and Boltzmann transport (22 atoms, 16 bands, 566 irreducible k-points): 6 s on 4 vCPUs (AMD EPYC).", "Together these used 50 vCPU-hours."]}}